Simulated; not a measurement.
{"formula": "La2CuGa3Al4", "space_group": "P-4m2", "property": "electric field gradients and quadrupole couplings", "method": {"name": "r²SCAN", "program": "dft", "known_error": "In our tests on 74 crystals, 83 quadrupole couplings of various elements lay typically 10% from the measured ones, and within 25% four times in five, though small ones can be far off."}, "notes": ["The gradients are for atoms at rest. Vzz is the tensor's principal value of largest size. A coupling is the size of eQVzz/h, for the isotope's tabulated quadrupole moment Q (Stone, IAEA, INDC(NDS)-0833, 2021). A site's number counts its element's sites in the structure's order."], "caution": "Some of these results are doubtful; see the notes after them.", "structure": {"cell": {"a": 4.318, "c": 10.651}, "sites": [["La", "2g", 0, 0.5, 0.2437], ["Cu", "1a", 0, 0, 0], ["Ga", "1b", 0.5, 0.5, 0], ["Ga", "2g", 0, 0.5, 0.6396], ["Al", "1c", 0.5, 0.5, 0.5], ["Al", "1d", 0, 0, 0.5], ["Al", "2g", 0, 0.5, 0.8776]], "relaxed_in": "r²SCAN", "starting_structure": "a calculated one from the Alexandria database"}, "values": {"sites": {"La": {"Vzz_1e21_V_per_m2": -4.08, "asymmetry": 0.8, "isotope": "139La", "quadrupole_coupling_size_MHz": 20.3, "highest_NQR_line_MHz": 4.06}, "Cu": {"Vzz_1e21_V_per_m2": -4.13, "asymmetry": 0.0, "Vzz_axis": "along c", "isotope": "63Cu", "quadrupole_coupling_size_MHz": 22.0, "highest_NQR_line_MHz": 11.0}, "Ga1": {"Vzz_1e21_V_per_m2": -5.73, "asymmetry": 0.0, "isotope": "69Ga", "quadrupole_coupling_size_MHz": 23.7, "highest_NQR_line_MHz": 11.8}, "Ga2": {"Vzz_1e21_V_per_m2": -0.48, "asymmetry": 0.83, "isotope": "69Ga", "quadrupole_coupling_size_MHz": 1.98, "highest_NQR_line_MHz": 1.1}, "Al1": {"Vzz_1e21_V_per_m2": -1.72, "asymmetry": 0.0, "isotope": "27Al", "quadrupole_coupling_size_MHz": 6.08, "highest_NQR_line_MHz": 1.82}, "Al2": {"Vzz_1e21_V_per_m2": -1.76, "asymmetry": 0.0, "isotope": "27Al", "quadrupole_coupling_size_MHz": 6.25, "highest_NQR_line_MHz": 1.87}, "Al3": {"Vzz_1e21_V_per_m2": -0.97, "asymmetry": 0.68, "isotope": "27Al", "quadrupole_coupling_size_MHz": 3.45, "highest_NQR_line_MHz": 0.963}}}, "ground_state": {"method": "r²SCAN", "program": "dft", "energy_above_hull_meV_per_atom": 36, "magnetic_order": "none"}, "notes_on_the_results": {"notes": ["By Löwdin's projections, Cu's d orbitals hold 9.70 electrons, and dxy + dx²−y² − (dxz + dyz)/2 − dz² is +0.01, with z along the axis of Vzz. These counts move charge from anions to cations, so they compare only between sites with like neighbours, and to about 0.03 electron. A positive imbalance makes Vzz more positive, but uneven p orbitals, which aren't counted, often outweigh it.", "At La, Ga1, Ga2, Al1, Al2 and Al3, a coarser mesh of k-points may change the gradient by up to a quarter, or by 0.04 × 10²¹ V/m² where it is small.", "Where the asymmetry is near 1, Vzz's sign and axis say little."]}, "run_times": {"this_property": ["r²SCAN single point with electric field gradients, 2 runs (10 atoms): 12 s (968 k-points) and 22 s (1,960 k-points) on 16 vCPUs (AMD EPYC).", "r²SCAN single point (10 atoms, 432 k-points): 33 s on 4 vCPUs (AMD EPYC).", "Together these used 11 vCPU-minutes."]}}